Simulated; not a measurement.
{"conductor": "NiAl (CsCl type)", "space_group": "Pm-3m (221)", "shape": "a free-standing (110) film", "atoms_in_the_bare_cut's_repeat": "Al9Ni9", "cover_on_the_upper_face": "H", "nominal_thickness_nm_at_r²SCAN's_lattice": 1.82, "series": ["The (110) films of NiAl (CsCl type), with H on the upper face", "Covers on the 1.82 nm (110) film of NiAl (CsCl type)"], "about": "The ballistic conductance counts the channels that are open along the current, with the atoms at rest. It's the most that this perfect periodic structure could pass, with ideal contacts, and isn't a resistivity: a real line conducts far less once it's longer than a mean free path, and roughness can scatter its surface's states most.", "method": "Plane-wave PAW DFT in VASP, in r²SCAN, PBEsol and RPBE, at 450 eV, with the datasets H, Al and Ni, about 13 Å of vacuum and no dipole correction. The structure is r²SCAN's, and in PBEsol and RPBE it's scaled evenly to that method's own bulk volume, without being relaxed again. The self-consistent run, which gives the work function, has a Gaussian smearing of 0.06 eV, and k-points that span 60 Å or more. In its fixed potential we took the bands and their slopes at 192 k-points in r²SCAN. Our own script then continued each level linearly across its cell of that mesh, found the chemical potential at 300 K, and averaged the number of open channels over the electrons' energies. The bulk's values are calculated likewise, along the same direction. The nominal thickness is that of a layer that holds the conductor's atoms at the bulk's mean volume for an atom. The adsorption energy is over the bare film and half of a molecule of H2, at 0 K and with no zero-point energy, so a negative one binds. 1 fΩ m² is 10⁻¹⁵ Ω m², and one quantum is 77.5 µS.", "structure_found_by": "It's a flat cut through the crystal. It keeps r²SCAN's bulk lattice along its plane, in the shortest repeat. PBEsol relaxed all its atoms, both as cut and from a shaken start with no symmetry. The shaken one ended no lower, to within 7 meV, so r²SCAN then relaxed the other. Longer repeats and other packings weren't searched, so it needn't be the lowest form, and a real film might reconstruct or break up. One H atom in each repeat was then set on the upper face at 6 places in turn, and the whole film was shaken and relaxed in PBEsol. Those ended up to 0.21 eV apart, and r²SCAN relaxed the lowest, in any symmetry that it nearly had and that cost it no energy. It did the same for the next that was over 0.02 eV higher, and this is the lower of the two. Other coverages, other orders and starts beneath the face weren't tried. The cover has one atom in each repeat of the bare film, or 8.6 per nm². It's perfectly ordered, so it changes the bands but scatters nothing. Its atoms lie 2.9 Å apart, in rows that are 4.0 Å apart and run at 0° to [001] and 90° to [1-10]. r²SCAN's relaxation has 0.1 eV of smearing, and k-points that span 40 Å or more. With those it also tried a start with parallel moments and one with mixed signs. No moment of 0.1 μB stayed that lowers the cell by 3 meV, so the final runs start with no spin.", "tests": "Our sums gave free electrons' exact conductance within 1% in one, two and three dimensions, but they can miscount at a node or a small gap, usually upwards, unless the mesh there is very fine. Several metals' bulk conductances are within about 1% of those that a second code, our DFT code, gave by another method, and CoSi's and CuAl2's within 3%. A finer mesh moved most tested bulks' by at most about 1%. In seven films, of Cu, Ru, Mo, NiAl, MoP, CoSi and NbAs, a cutoff of 600 eV, 5 Å more vacuum, denser k-points or a finer mesh for the bands moved r²SCAN's conductance by at most 1.1%, its excess energy by 0.4% and its work function by 0.03 eV (0.7%). ", "lab_check": "The conductance hasn't been checked against measurements. The work functions missed our check, on 24 clean faces of ten elements, in films of 1.5 nm or more, against Derry, Kern and Worth's recommended values (as arXiv:1902.07811 quotes them). On average r²SCAN's were 0.28 eV (5.9%) off, PBEsol's 0.20 eV (4.2%) and RPBE's 0.41 eV (8.7%), mostly too low, where our mark was 5%. Their changes between faces were 38 to 43% off, against a mark of 35%, though about 89% had the right sign.", "results": {"r²SCAN": {"ballistic_conductance_along": {"[001]": {"in_quanta_of_2e2_over_h_per_nm_of_width": 18.4, "per_area_of_the_cross_section_per_fOhm_m2": 0.784, "the_bulk's_per_fOhm_m2": 0.988, "over_the_bulk's": 0.794, "over_the_bare_film's": 0.803, "quanta_with_the_chemical_potential_shifted_by_eV": {"-0.2": 20.1, "-0.1": 19.1, "+0.1": 18.6, "+0.2": 18.5}, "conductivity_over_the_bulk's_if_all_states_had_one_lifetime": 0.615}, "[1-10]": {"in_quanta_of_2e2_over_h_per_nm_of_width": 16.8, "per_area_of_the_cross_section_per_fOhm_m2": 0.714, "the_bulk's_per_fOhm_m2": 1.03, "over_the_bulk's": 0.694, "over_the_bare_film's": 0.797, "quanta_with_the_chemical_potential_shifted_by_eV": {"-0.2": 15.6, "-0.1": 15.9, "+0.1": 17.5, "+0.2": 18.0}, "conductivity_over_the_bulk's_if_all_states_had_one_lifetime": 0.551}}, "density_of_states_at_the_chemical_potential_per_eV_and_atom_of_the_conductor": 0.402, "the_bulk's_density_of_states": 0.391, "mean_of_the_two_faces'_work_functions_eV": 4.6, "adsorption_energy_eV_per_atom": -0.39}, "PBEsol": {"lengths_scaled_by": 1.0003, "ballistic_conductance_along": {"[001]": {"in_quanta_of_2e2_over_h_per_nm_of_width": 18.7, "per_area_of_the_cross_section_per_fOhm_m2": 0.797, "the_bulk's_per_fOhm_m2": 0.995, "over_the_bulk's": 0.802, "over_the_bare_film's": 0.795, "quanta_with_the_chemical_potential_shifted_by_eV": {"-0.2": 20.2, "-0.1": 19.4, "+0.1": 18.6, "+0.2": 18.5}, "conductivity_over_the_bulk's_if_all_states_had_one_lifetime": 0.626}, "[1-10]": {"in_quanta_of_2e2_over_h_per_nm_of_width": 17.3, "per_area_of_the_cross_section_per_fOhm_m2": 0.735, "the_bulk's_per_fOhm_m2": 1.03, "over_the_bulk's": 0.713, "over_the_bare_film's": 0.812, "quanta_with_the_chemical_potential_shifted_by_eV": {"-0.2": 15.8, "-0.1": 16.2, "+0.1": 17.9, "+0.2": 18.2}, "conductivity_over_the_bulk's_if_all_states_had_one_lifetime": 0.572}}, "density_of_states_at_the_chemical_potential_per_eV_and_atom_of_the_conductor": 0.421, "the_bulk's_density_of_states": 0.401, "mean_of_the_two_faces'_work_functions_eV": 4.61, "adsorption_energy_eV_per_atom": -0.5}, "RPBE": {"lengths_scaled_by": 1.0186, "ballistic_conductance_along": {"[001]": {"in_quanta_of_2e2_over_h_per_nm_of_width": 18.9, "per_area_of_the_cross_section_per_fOhm_m2": 0.789, "the_bulk's_per_fOhm_m2": 0.966, "over_the_bulk's": 0.817, "over_the_bare_film's": 0.813, "quanta_with_the_chemical_potential_shifted_by_eV": {"-0.2": 19.9, "-0.1": 19.4, "+0.1": 18.6, "+0.2": 17.8}, "conductivity_over_the_bulk's_if_all_states_had_one_lifetime": 0.636}, "[1-10]": {"in_quanta_of_2e2_over_h_per_nm_of_width": 16.7, "per_area_of_the_cross_section_per_fOhm_m2": 0.696, "the_bulk's_per_fOhm_m2": 0.997, "over_the_bulk's": 0.698, "over_the_bare_film's": 0.781, "quanta_with_the_chemical_potential_shifted_by_eV": {"-0.2": 16.3, "-0.1": 16.3, "+0.1": 17.0, "+0.2": 17.5}, "conductivity_over_the_bulk's_if_all_states_had_one_lifetime": 0.562}}, "density_of_states_at_the_chemical_potential_per_eV_and_atom_of_the_conductor": 0.445, "the_bulk's_density_of_states": 0.425, "mean_of_the_two_faces'_work_functions_eV": 4.44, "adsorption_energy_eV_per_atom": -0.16}}, "agreement_on_the_conductance_per_area": {"[001]": {"range_across_methods_as_percent_of_their_mean": 2, "it_is": "below the bulk's in every method"}, "[1-10]": {"range_across_methods_as_percent_of_their_mean": 6, "it_is": "below the bulk's in every method"}}, "inside_the_film": {"about": "In r²SCAN. The shares of the conductance along [001] weigh each state by its projections on the atoms' spheres, which favour d orbitals.", "layers": 9, "spacings_of_the_top_layers_in_the_bulk_and_here_A": [[2.023, 2.011], [2.023, 2.044], [2.023, 2.022]], "the_cover": {"atoms_per_nm2": 8.6, "height_over_the_conductor's_highest_atom_A": 0.89, "bonds_within_1.25_times_its_shortest_A": {"Ni": [1.71, 1.71], "Al": [2.05]}, "percent_of_the_conductance": 0.2}, "percent_of_the_conductance_by_layer_from_the_top": [["AlNi", 7.2], ["AlNi", 9.4], ["AlNi", 11.8], ["AlNi", 10.8], ["AlNi", 10.8], ["AlNi", 11.6], ["AlNi", 11.9], ["AlNi", 12.3], ["AlNi", 14.1]]}, "structure_in_r²SCAN": {"repeat_A": [[2.8616, 0.0, 0.0], [0.0, 4.0469, 0.0]], "currents'_directions": {"[001]": [1.0, 0.0, 0.0], "[1-10]": [0.0, 1.0, 0.0]}, "atoms_A": [["Al", 1.436, 2.031, 7.403], ["Ni", 0.006, 0.007, 7.571], ["Al", 1.436, 0.006, 9.485], ["Ni", 0.006, 2.03, 9.517], ["Al", 1.436, 2.027, 11.524], ["Ni", 0.006, 0.003, 11.501], ["Al", 1.436, 0.003, 13.543], ["Ni", 0.006, 2.026, 13.543], ["Al", 1.436, 2.03, 15.562], ["Ni", 0.006, 0.007, 15.578], ["Al", 1.436, 0.007, 17.589], ["Ni", 0.006, 2.03, 17.585], ["Al", 1.436, 2.033, 19.63], ["Ni", 0.006, 0.005, 19.588], ["Al", 1.436, 0.032, 21.611], ["Ni", 0.006, 2.057, 21.694], ["Al", 1.436, 2.059, 23.673], ["Ni", 0.006, 0.029, 23.654], ["H", 1.436, 0.218, 24.565]]}, "run_times": ["r²SCAN relaxation of a bulk crystal, in VASP, 2 runs (2 atoms): 11 to 27 s each on 16 vCPUs (AMD EPYC).", "r²SCAN bands of a bulk crystal, in VASP (2 atoms): 209 s on 16 vCPUs (AMD EPYC).", "PBEsol relaxation of a bulk crystal, in VASP, 2 runs (2 atoms): 7 to 8 s each on 16 vCPUs (AMD EPYC).", "PBEsol bands of a bulk crystal, in VASP (2 atoms): 84 s on 16 vCPUs (AMD EPYC).", "RPBE relaxation of a bulk crystal, in VASP, 2 runs (2 atoms): 8 to 10 s each on 16 vCPUs (AMD EPYC).", "RPBE bands of a bulk crystal, in VASP (2 atoms): 85 s on 16 vCPUs (AMD EPYC).", "PBEsol relaxation of a film, in VASP, 10 runs (18 to 19 atoms): 98 to 2,517 s each on 16 vCPUs (AMD EPYC, Intel Xeon).", "r²SCAN relaxation of a film, in VASP, 3 runs (18 to 19 atoms): 499 to 1,158 s each on 16 vCPUs (AMD EPYC, Intel Xeon).", "r²SCAN single point of a film, in VASP, 7 runs (18 to 19 atoms): 466 to 1,268 s each on 16 vCPUs (AMD EPYC, Intel Xeon).", "r²SCAN bands of a film, in VASP, 2 runs (18 to 19 atoms): 1,580 to 1,661 s each on 16 vCPUs (AMD EPYC).", "r²SCAN single point of a bulk crystal, in VASP (2 atoms): 75 s on 16 vCPUs (AMD EPYC).", "PBEsol bands of a film, in VASP, 2 runs (18 to 19 atoms): 1,064 to 1,207 s each on 16 vCPUs (AMD EPYC).", "PBEsol single point of a bulk crystal, in VASP (2 atoms): 38 s on 16 vCPUs (AMD EPYC).", "RPBE bands of a film, in VASP, 2 runs (18 to 19 atoms): 735 to 794 s each on 16 vCPUs (AMD EPYC, Intel Xeon).", "RPBE single point of a bulk crystal, in VASP (2 atoms): 42 s on 16 vCPUs (AMD EPYC).", "PBEsol relaxation of a film, in VASP, which ended unfinished (19 atoms): 1,957 s on 16 vCPUs (AMD EPYC).", "r²SCAN relaxation of a molecule, in VASP, 2 runs (2 atoms): 26 to 31 s each on 16 vCPUs (AMD EPYC).", "r²SCAN single point of a molecule, in VASP (2 atoms): 12 s on 16 vCPUs (AMD EPYC).", "PBEsol single point of a film, in VASP (18 atoms): 337 s on 16 vCPUs (Intel Xeon).", "PBEsol relaxation of a molecule, in VASP, 2 runs (2 atoms): 6 to 11 s each on 16 vCPUs (AMD EPYC, Intel Xeon).", "PBEsol single point of a molecule, in VASP (2 atoms): 7 s on 16 vCPUs (AMD EPYC).", "RPBE single point of a film, in VASP (18 atoms): 287 s on 16 vCPUs (Intel Xeon).", "RPBE relaxation of a molecule, in VASP, 2 runs (2 atoms): 6 to 25 s each on 16 vCPUs (AMD EPYC).", "RPBE single point of a molecule, in VASP (2 atoms): 8 s on 16 vCPUs (AMD EPYC)."]}